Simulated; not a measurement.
{"formula": "CoIr2", "space_group": "Cm", "property": "Bader charges", "method": {"name": "r²SCAN, with Bader's analysis of the density", "program": "our DFT code", "known_error": "In our tests on over 100 crystals, our DFT code's and VASP's mean charges of an element differed by 0.01 e in the median, and by about 0.3 e at most, in perchlorates, where our DFT code's match a calculation with all the electrons."}, "notes": ["Sites are numbered by element in the order of the structure's list, and are given only where an element's atoms differ by 0.05 e or more.", "A Bader charge is not an oxidation state: in a salt it's usually smaller, and in an alloy it also counts how the atoms share the space.", "Our own script averages the atoms' charges, and gives any maximum of the density on a bond between two like atoms of a non-metal or metalloid to those atoms.", "Electrons between the atoms, as in an electride, count as an atom's unless the density has a maximum there.", "The values leave out spin–orbit coupling.", "The remaining notes are on the crystal's structure and ground state.", "r²SCAN puts the magnetic metals Cr, Fe and Co too low in energy beside many of their compounds, so one that has been made can seem unstable, most of all where that element is among its competing phases.", "r²SCAN can give a metal moments that are too large, or that the real one lacks, and can choose the wrong order."], "structure": {"cell": {"a": 9.701, "b": 2.691, "c": 6.326, "beta": 103.87}, "sites": [["Co", "2a", 0, 0, 0], ["Co", "2a", 0.3375, 0, 0.6791], ["Ir", "2a", 0.0577, 0, 0.6238], ["Ir", "2a", 0.3924, 0, 0.284], ["Ir", "2a", 0.6686, 0, 0.3386], ["Ir", "2a", 0.7258, 0, 0.9492]], "relaxed_in": "r²SCAN", "starting_structure": "a calculated one from the Alexandria database"}, "values": {"mean_charges_e": {"Co": 0.49, "Ir": -0.25}, "charges_of_unlike_sites_e": {"Ir1": -0.28, "Ir2": -0.2, "Ir3": -0.19, "Ir4": -0.31}, "mean_basin_volumes_Å3": {"Co": 10.0, "Ir": 15.1}}, "ground_state": {"method": "r²SCAN", "program": "our DFT code", "energy_above_hull_meV_per_atom": 17, "magnetic_order": "ferromagnetic"}, "run_times": {"this_property": ["Our DFT code, r²SCAN single point with Bader charges (6 atoms, 1,152 k-points, spin-polarised): 2.0 min on 16 vCPUs (AMD EPYC)."]}}